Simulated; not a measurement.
{"material": "amorphous Tm₂O₃ on monolayer WSe₂", "family": "amorphous insulators on monolayer channels", "design": {"channel": "WSe2", "host": "Tm", "guest": null, "share": 0.4, "nitrogen": 0}, "what": "band alignment of amorphous Tm₂O₃ and monolayer WSe₂, as the mean of 15 stacks", "method": "A stack is periodic, with one perfect trigonal prismatic sheet of 12 formula units between the two faces of a film of the insulator. The film was melted and quenched alone by the learned potential PET-MAD, with every mass set to 25 u, and four hydrogens on each face, which extra anions balance (two H₂O in an oxide). Restraints kept it within 21 Å, the anions apart, and each hydrogen on an anion near its face. That potential, with D3's dispersion, laid the sheet on the film and set the stack's height. Then r²SCAN+rVV10 relaxed its atoms for up to about eight steps at Γ, and r²SCAN at one other k-point lined up the sheet and the film's middle by the potentials at their atoms. The insulator's edges are medians over 4 cells of the glass alone, which PET-MAD quenched and r²SCAN relaxed. They are from PBE0 with 1/ε∞ of exact exchange, in one snapshot of PET-MAD's zero-point and 300 K vibrations. The sheet is cut from the 2H crystal, as r²SCAN+rVV10 relaxes that. Its edges are the free sheet's in HSE06, each moved as spin–orbit coupling moves r²SCAN's. The code is our DFT code, but for the crystal, the spin–orbit shifts and the glass's ε∞, which are VASP's. VASP is version 6.6.1, in our patched build r9 for the channel, and its unpatched build for the permittivity. Stacks and cells of the glass are tested by their structures, with limits of our own, and those that fail are left out of the means. A stack fails if its film flew apart in the melt, if its film is polarised, if it holds a molecule of N₂, or if it partly crystallised. A cell of the glass fails for either of the last two reasons, and also counts as partly crystallised if neighbouring cations' bond-order vectors q₆ overlap by over 0.5 on average. One with a bond between two anions is also run in r²SCAN on 2×2×2 k-points, and fails unless it has a gap of at least 0.5 eV there. Any that fail several tests are counted under only one. The method's own check against measurements was made without these tests. A film counts as polarised if its ions' formal charges, such as −2 for O, add up to a dipole of over 15 e Å, or if its potential varies by over 1 eV with depth. That potential is r²SCAN's at the atoms, less the bulk glass's, averaged over each of six layers 3 Å deep, and without the part that the two surfaces share in the median of this design's films. The optical permittivity is from r²SCAN in VASP.", "check_against_measurements": {"summary": "This method failed its check, against 20 barriers for holes by photoemission on MoS₂ and WS₂ of one or more layers. A change of insulator was 1.31 eV off (root mean square), where 0.5 was allowed and predicting no change gives 1.28. The values were 1.0 eV off, and the worst, one each of TiO₂ and ZnO, 2.5 eV. Three changes of channel on silica were 0.95 eV off, against 0.57. Six conduction edges by internal photoemission were from 0.4 eV too low to 1.4 eV too high. These figures are from before hydrogen was tethered to the anions in the melt. The channel's gap, which the barrier for electrons subtracts, is unchecked, as are the density, the permittivity and the bonds.", "properties": {}}, "known_limit": "Where our DFT code holds a lanthanide's 4f shell in the core, it uses pslibrary's PAW files with an added f projector. That projector was set by agreement with VASP, so a repeat in VASP isn't wholly independent.", "caveats": ["A stack has a gap if r²SCAN gives it over 0.3 eV at its one k-point. The others are averaged in, and the mean is unsound if they are the majority.", "The learned potential treated Tm as Lu. DFT has Tm with its 4f shell in the core, so the edges leave out any 4f levels.", "By our own rule, a cell is partly crystallised if its cations' strongest Bragg peak is over half a perfect crystal's. Glassy ones have 0.15 to 0.4 of it, and some lie between.", "The hybrid's gaps of these glasses can miss those of real films by about 2 eV either way. Silica's is 9.9 eV against a measured 8.9 (Afanas'ev and Stesmans, 2000).", "The quick quench leaves defects in some films, such as molecules of water, or silicon with under four anions."], "caution": "Some of these results are doubtful; see the notes after them.", "percent_of_stacks_with_a_gap": 100.0, "channel_gap_ev": 1.763, "values": {"electron_barrier_ev": 2.398, "hole_barrier_ev": 1.242, "insulator_gap_ev": 5.403, "density_g_cm3": 8.898, "optical_permittivity": 3.731}, "standard_errors_of_sampling": {"electron_barrier_ev": 0.173, "hole_barrier_ev": 0.11, "insulator_gap_ev": 0.145, "density_g_cm3": 0.068, "optical_permittivity": 0.022}, "standard_deviation_between_stacks_ev": 0.34, "with_the_glass_edges_from": {"r2scan": {"electron_barrier_ev": 1.814, "hole_barrier_ev": 0.243}, "hse06": {"electron_barrier_ev": 2.144, "hole_barrier_ev": 0.904}, "dielectric_dependent_pbe0_at_rest": {"electron_barrier_ev": 2.532, "hole_barrier_ev": 1.412}}, "tests_of_the_structures": {"stacks": {"calculated": 16, "passed": 15, "partly_crystallised": 1}, "cells_of_the_glass": {"calculated": 6, "passed": 4, "partly_crystallised": 2}}, "estimate_for_four_sheets": {"how": "No such stack was calculated. Four free sheets' edges are placed by the potentials at their outermost sheet's atoms, in the monolayer's line-up. They are from a 6×6 k-mesh, which can widen the gap by about 0.1 eV.", "electron_barrier_ev": 2.514, "hole_barrier_ev": 1.299, "channel_gap_ev": 1.59}, "definitions": "The barrier for holes is the channel's valence edge less the insulator's, and that for electrons is the insulator's conduction edge less the channel's. By our own rule, the glass's valence edge passes over one filled level for every 20 anions, which in oxides usually puts it 0.2 to 0.7 eV under the highest, and with nitrogen can put it further. Its conduction edge passes over up to as many empty levels that are spread over fewer than ten atoms.", "notes_on_the_results": {"caveats": ["The barriers rest on the dipoles of the film's faces, which the potential and the assumed amount of hydrogen set, and the standard errors leave that out. The potential feels no long-range field, and nothing keeps a film unpolarised. So a stack's barriers are for the film's middle, between faces whose own can differ by up to 1 eV in the stacks that count. An insulator that is grown on a sheet may meet it quite differently, and its screening of the sheet's gap isn't included."]}, "run_times": ["r²SCAN and HSE06 on the channel in our DFT code, 2 runs (3 to 12 atoms): 24 to 45 s each on 16 vCPUs (AMD EPYC, Intel Xeon).", "melt, quench and vibrations of the glass with PET-MAD, 6 runs (100 atoms): 1,040 to 2,305 s each on 4 vCPUs (AMD EPYC, Intel Xeon).", "r²SCAN relaxation of the glass in our DFT code, 6 runs (100 atoms): 101 to 878 s each on 16 vCPUs (AMD EPYC, Intel Xeon).", "levels of the glass in our DFT code, once with HSE06 and twice with dielectric-dependent PBE0, 6 runs (100 atoms): 205 to 472 s each on 16 vCPUs (AMD EPYC, Intel Xeon).", "melt and quench of the film with PET-MAD, 16 runs (127 atoms): 1,389 to 2,762 s each on 4 vCPUs (AMD EPYC).", "relaxation of the sheet on the film with PET-MAD and D3, 16 runs (163 atoms): 374 to 580 s each on 4 vCPUs (AMD EPYC, Intel Xeon).", "r²SCAN+rVV10 relaxation of the stack in our DFT code, 16 runs (163 atoms): 100 to 180 s each on 16 vCPUs (AMD EPYC)."]}